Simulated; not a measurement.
{"title": "F• breaking the last Ge–Ge back bond of (*Ge)GeF₃, on Ge(110), with one F on each top Ge atom (after 2 F₂)", "sort": "a radical's attack on the last back bond", "process": "chemical etching, by neutral molecules or atoms in a vacuum, with no ions, light or solvent", "equation": "(*Ge)GeF₃ + F(g) → *Ge• + GeF₄(g)", "notation": "A star marks an atom that is bound to the rest of the solid, a dot a dangling bond, and (g) one molecule or atom in the gas.", "surface": "Ge(110), with one F on each top Ge atom. It was made from the H-ended face, with F in place of each H. The surface had already been through (*Ge)(*GeF)₂GeF + F₂(g) → (*Ge)(*GeF)GeF₂ + *GeF₂. Then came (*Ge)(*GeF)GeF₂ + F₂(g) → (*Ge)GeF₃ + *GeF₂. Each earlier step gave the lowest such product that a search found, whatever its barrier.", "molecules": ["F, fluorine atom"], "series": [{"series": "A radical breaks one of a surface atom's bonds (the surface: Ge(110), with one F on each top Ge atom; the site: 1; the bond: to *Ge (a back bond); the atom's end groups: F₃; the atom's bonds to the solid: 1; the atom that the radical attacks: the reacting one; the earlier steps: 2 × F₂)", "what_changes": "the etchant", "here": "F"}, {"series": "A radical breaks one of a surface atom's bonds (the etchant: F; the atom's end groups: F₃; the atom's bonds to the solid: 1; the atom that the radical attacks: the reacting one; the earlier steps: 2 × F₂; the kind of bond: one to the solid)", "what_changes": "the surface and its site", "here": "Ge(110), with one F on each top Ge atom; site 1; (*Ge)GeF₃; bond to *Ge (a back bond)"}, {"series": "A radical breaks one of a surface atom's bonds (the etchant: F; the surface: Ge(110), with one F on each top Ge atom; the site: 1; the atom's end groups at first: F; the atom that the radical attacks: the reacting one; the kind of bond: one to the solid; the earlier steps' gas: F₂)", "what_changes": "the number of earlier steps on that atom, and where an atom has unlike bonds the one that breaks", "here": "2, (*Ge)GeF₃, bond to *Ge (a back bond)"}], "method": {"slab": "The slab was cut from the bulk crystal, with 5 atomic layers and an H-capped back. The lowest layer and its H are held. For this record DFT relaxed all but the 24 held atoms of the slab's 88 (Ge₆₀H₁₂F₁₆), in a periodic cell of 12.00 by 11.31 Å at 90° (1.36 nm²) that is 27.5 Å high.", "dft": "Plane-wave PAW DFT, with a cutoff of 570 eV (around which the plane waves fade out), a 2×2 mesh of k-points shifted from Γ by 0.5 and 0.5 of a step, Gaussian smearing of 0.01 eV and a dipole correction. Each gas is one molecule in a box, at the same cutoff. Structures were converged on r²SCAN+rVV10's own forces, to 0.03 eV/Å unless a doubt says otherwise, by our optimiser, in which a learned potential only chooses the next point. Each energy is then a single point with a search for lower electronic states, magnetic ones included. The values in HSE06-D3(BJ), rev-vdW-DF2 and RPBE are such single points on r²SCAN+rVV10's structures, and not those methods' own minima or saddles. RPBE has no dispersion term, so can put a state that dispersion binds, as it does a large adsorbed molecule, far too high.", "search": "Paths were searched with the potential PET-MAD (PET-MAD-S 1.6, learned from r²SCAN without spin), with D3(BJ) added. From 1 choice of reacting atoms it relaxed 95 poses with the bonds half made, tried to climb from 1 of them to saddles, and drove the bonds from 10 other starts, and found 11 paths, repeats included. The lowest paths, if any, were then tried in DFT. A lower path, or another reaction altogether, may exist. Any barrier between the gas and the path's start wasn't searched for in DFT. Beside those counts, a second search from 21 new starts, with another learned potential, offered DFT one further path. Paths that begin after some other reaction were refused. The lowest product was also sought by a second search, from new starts. DFT's best path from those searches began with the radical already bound, with its top at -2.79 eV from the reactants apart in r²SCAN+rVV10. In a further try DFT led the etchant to the bond along 5 open lines, which PET-MAD had helped to choose. On a line, one of the etchant's atoms was held near points 0.2 Å apart while the rest relaxed roughly, and was then let go. Saddles were sought freely from the humps of any line that ended as asked. Of 5 starts, 5 gave the step's new bonds with no other change, and none took the etchant to another atom or bond. The path that is given came from that try.", "clusters": "A value “on a cluster” is the slab's in HSE06-D3(BJ), plus the named method's less HSE06-D3(BJ)'s on H12F5Ge6, which is cut from each structure around the reacting atoms, with H on its 12 cut bonds. A gas is its own cluster. Those runs are the DFT code's, all-electron and scalar-relativistic, with the functionals in x2c-TZVPPall with added diffuse functions, and with no counterpoise correction. Whatever the cluster leaves out, such as most of a molecule's binding by dispersion, stays the hybrid's. As a test of the cut, the change from r²SCAN+rVV10 to HSE06-D3(BJ) in the reaction energy differs by 0.23 eV between cluster and slab, or 7% of that value.", "zero_point_terms": "They are harmonic, from the vibrations of 10 atoms at and around the reacting bonds, with all the others held.", "warnings": "The optimiser's points go through the program's interface for dynamics, which can warn of a trajectory's energy whenever the search jumps to an unrelated structure. A real change of electronic state at a given structure shows against its single point, and is then listed as a doubt."}, "known_errors": ["For five abstractions of H from silanes and germane by H or Br atoms in the gas, whose measured activation energies are 0.03 to 0.22 eV, r²SCAN+rVV10 and HSE06-D3(BJ) gave no barrier, and CCSD(T) on r²SCAN+rVV10's paths was 67% too low, so all missed our mark. The highest step of one atom's removal didn't predict the measured activation energies of eight whole etches of Si and SiO₂, and missed our mark. Three of those, all by halogens or their atoms, had a stage for which no path to a stable product was found, and the other five were off by 0.8 eV on average (about 80%).", "In a random 44 steps with a whole barrier, a harder search from another seed moved that by a mean 0.04 eV (3%), and lowered no highest saddle by over 0.05 eV, but in two it found only a barrier 0.3 or 0.5 eV (5 or 48%) higher. Of eight with a partial or stray path, it lowered one by 1.05 eV (75% of those barriers' mean). Of 11 with no barrier, it gave a saddle in one. ", "Energies are electronic ones, extrapolated to no smearing, with no zero-point, thermal or entropy terms and no spin–orbit coupling. They hold for this slab and coverage, and the slab's size wasn't varied for this case.", "A surface that earlier steps prepared may not be in its lowest form. ", "The earlier steps leave the group in a pit, where its neighbours' new atoms can press on it, and its leaving relieves that strain. "], "doubts": ["Semilocal DFT spreads an unpaired electron too widely, which usually lowers a radical's barriers, and can remove them.", "Some of these results are doubtful; see the notes after them."], "reacting_bonds": {"mechanism_searched": "The radical binds to the reacting Ge atom, and the bond parts. An attack on the bond's other atom is another step.", "site_and_mechanism": "directly", "bonds_to_form": ["Ge49–F89"], "bonds_to_break": ["Ge49–Ge45"]}, "outcome": "No barrier was found along this path. DFT followed it to the reacted state. It starts 0.10 eV below the reactants apart, with the gas's nearest atom 3.2 Å from one of the surface's. The etchant was led in along one line, and was let go 2.1 Å from the atom at which it was aimed. The old bond then still held, and was opened by a rough scan of its length. From any point to a later one the energy rose by no more than 0.02 eV. The step's largest rise is from the path's end to the products apart. A free etchant may well be drawn to another atom first.", "values": [{"quantity": "barrier from the path's start to its end", "definition": "No saddle was found, in r²SCAN+rVV10. The other methods didn't test that.", "eV": {"r²SCAN+rVV10": 0.0}}, {"quantity": "largest rise", "definition": "Each method's own largest rise from one state to a later one, between the reactants and the products, among the states that it calculated. In r²SCAN+rVV10 it's from the path's end to the products apart.", "eV": {"r²SCAN+rVV10": 0.61, "HSE06-D3(BJ)": 0.44, "rev-vdW-DF2": 0.36, "RPBE": 0.0, "ωB97M-V on a cluster": 0.42}, "agreement": "The slab's 3 methods with dispersion span 0.25 eV, or 41% of r²SCAN+rVV10's value.", "zero_point_term_to_add_eV": {"r²SCAN+rVV10": -0.02}}, {"quantity": "reaction energy", "definition": "The energy of the products apart less that of the reactants apart. It's negative where the step releases energy. The surface after was relaxed from this path's end, and may not be in its lowest form.", "eV": {"r²SCAN+rVV10": -3.17, "HSE06-D3(BJ)": -3.34, "rev-vdW-DF2": -3.7, "RPBE": -4.79, "ωB97M-V on a cluster": -3.36}, "agreement": "The slab's 3 methods with dispersion agree on the sign, and span 0.53 eV, or 17% of r²SCAN+rVV10's value. RPBE, without dispersion, has the same sign as r²SCAN+rVV10.", "zero_point_term_to_add_eV": {"r²SCAN+rVV10": 0.03}}, {"quantity": "reaction energy before anything leaves", "definition": "The energy of the path's end less that of the reactants apart.", "eV": {"r²SCAN+rVV10": -3.78, "HSE06-D3(BJ)": -3.78, "rev-vdW-DF2": -4.06, "RPBE": -4.35, "ωB97M-V on a cluster": -3.78}, "agreement": "The slab's 3 methods with dispersion agree on the sign, and span 0.28 eV, or 7% of r²SCAN+rVV10's value. RPBE, without dispersion, has the same sign as r²SCAN+rVV10.", "zero_point_term_to_add_eV": {"r²SCAN+rVV10": 0.05}}, {"quantity": "desorption energy of what leaves", "definition": "The energy of the products apart less that of the path's end. It includes the surface's relaxation afterwards, and no barrier to it was searched for.", "eV": {"r²SCAN+rVV10": 0.61, "HSE06-D3(BJ)": 0.44, "rev-vdW-DF2": 0.36, "RPBE": -0.44, "ωB97M-V on a cluster": 0.42}, "agreement": "The slab's 3 methods with dispersion agree on the sign, and span 0.25 eV, or 41% of r²SCAN+rVV10's value. RPBE, without dispersion, has the opposite sign to r²SCAN+rVV10.", "zero_point_term_to_add_eV": {"r²SCAN+rVV10": -0.02}}], "notes": ["A separate search over sites and conformers found no product of this equation alone that lies more than 0.05 eV below this path's."], "states": {"about": "All of these are r²SCAN+rVV10's, unless a key names another method. An atom's number is its place in the cell, and a bonded neighbour is any atom within about 1.3 times the sum of the covalent radii, which at a saddle can be a mere contact. Energies count from the surface before the step, with any arriving gas far away. Bader's charges are left out where their basins were doubtful, and on a slab with covalent bonds between like atoms, where their signs can mislead. Löwdin's are on another scale, and are too positive by the electrons that their orbitals miss, as their mean shows. Atoms' moments are Hirshfeld's. A slab's gap and edges are those of the whole thin slab at its k-points, surface states and underside included, so they aren't the material's own. Those points omit Γ, so they can overstate even the slab's gap, and serve only to compare states. Where a molecule has no bound empty level, its LUMO is a state of its box. The dipole is the whole cell's, and is positive where its positive end is on top.", "in_order": [{"state": "the surface before the step", "is": "a minimum", "lengths_Å": {"Ge49–Ge45": 2.42}, "bonded_neighbours_Å": {"Ge45": "Ge49 2.42, Ge37 2.43, Ge39 2.45, Ge28 2.47", "Ge49": "F73 1.72, F85 1.72, F87 1.75, F86 2.32, Ge45 2.42"}, "loewdin_charges_e": {"Ge45": -0.02, "Ge49": 1.45, "mean of all atoms": 0.03}, "gap_eV": {"r²SCAN+rVV10": 2.0, "HSE06-D3(BJ)": 2.4}, "band_edges_from_the_vacuum_eV": {"r²SCAN+rVV10": {"highest_filled": -7.65, "lowest_empty": -5.65}, "HSE06-D3(BJ)": {"highest_filled": -7.96, "lowest_empty": -5.57}}, "dipole_e_Å": -2.04}, {"state": "the arriving gas", "is": "an atom of F", "bonded_neighbours_Å": {"F89": "none"}, "loewdin_charges_e": {"F89": 0.0, "mean of all atoms": 0.0}, "moments_muB": {"molecule": 1.0, "F89": 1.0}}, {"state": "the path's start", "is": "no minimum, but the outer end of the line along which the etchant was led", "energy_eV": -0.1, "lengths_Å": {"Ge49–F89": 3.69, "Ge49–Ge45": 2.43}}, {"state": "the path's end", "is": "a minimum", "energy_eV": -3.78, "lengths_Å": {"Ge49–F89": 1.68, "Ge49–Ge45": 4.46}, "bonded_neighbours_Å": {"Ge45": "Ge28 2.43, Ge39 2.43, Ge37 2.44", "Ge49": "F89 1.68, F87 1.68, F73 1.69, F85 1.72", "F89": "Ge49 1.68"}, "loewdin_charges_e": {"Ge45": 0.14, "Ge49": 1.98, "F89": -0.43, "mean of all atoms": 0.03}, "moments_muB": {"cell": 1.0, "Ge45": 0.47}, "gap_eV": {"r²SCAN+rVV10": 0.89, "HSE06-D3(BJ)": 1.22}, "dipole_e_Å": -1.84, "other_bonds_since_the_reactants": "Ge49–F86 parted"}, {"state": "the surface after the step", "is": "a minimum", "bonded_neighbours_Å": {"Ge45": "Ge39 2.43, Ge37 2.44, Ge28 2.44"}, "loewdin_charges_e": {"Ge45": 0.11, "mean of all atoms": 0.03}, "moments_muB": {"cell": 1.0, "Ge45": 0.49}, "gap_eV": {"r²SCAN+rVV10": 0.91, "HSE06-D3(BJ)": 1.24}, "band_edges_from_the_vacuum_eV": {"r²SCAN+rVV10": {"highest_filled": -7.09, "lowest_empty": -6.18}, "HSE06-D3(BJ)": {"highest_filled": -7.35, "lowest_empty": -6.1}}, "dipole_e_Å": -1.89}, {"state": "the leaving gas", "is": "a molecule of GeF₄", "lengths_Å": {"Ge49–F89": 1.69}, "bonded_neighbours_Å": {"Ge49": "F87 1.69, F73 1.69, F85 1.69, F89 1.69", "F89": "Ge49 1.69"}, "loewdin_charges_e": {"Ge49": 2.04, "F89": -0.45, "mean of all atoms": 0.05}, "homo_lumo_gap_eV": {"r²SCAN+rVV10": 8.29, "HSE06-D3(BJ)": 9.84}}]}, "structures": {"about": "Positions in Å of the reacting groups and the atoms that hold them, with the vacuum along +z. The minima and saddles are r²SCAN+rVV10's. The slab is periodic in its plane, so two bonded atoms may be printed a cell apart.", "the path's start": "Ge28 5.99 1.43 11.30; Ge37 3.97 -1.56 13.17; Ge39 8.06 -1.51 13.23; Ge45 5.99 -0.21 13.15; Ge49 5.97 0.29 15.53; F73 4.74 0.93 16.55; F85 7.48 0.83 16.15; F86 5.61 2.43 14.70; F87 5.98 -1.35 16.14; F89 6.27 0.04 19.19", "the path's end": "Ge28 6.00 1.40 11.22; Ge37 4.06 -1.42 13.21; Ge39 8.04 -1.46 13.25; Ge45 6.06 -0.03 13.19; Ge49 6.14 -0.18 17.65; F73 4.82 0.87 17.85; F85 6.25 -0.40 15.95; F86 5.34 1.96 14.71; F87 5.89 -1.64 18.45; F89 7.55 0.54 18.22"}, "notes_on_the_results": {"doubts": ["By the path's end, Ge49–F86 parted too. The equation doesn't show that, and the energies include it."]}, "run_times": ["r²SCAN+rVV10 relaxation, with the learned potential PET-MAD choosing the steps, 11 runs (84 to 89 atoms): 72 to 10,760 s each on 16 vCPUs (AMD EPYC, Intel Xeon, Intel Xeon 6975P-C).", "r²SCAN+rVV10 single point, with a search for lower electronic states, 16 runs (84 to 89 atoms): 170 to 4,488 s each on 16 vCPUs (AMD EPYC, AMD EPYC 9755, Intel Xeon, Intel Xeon 6975P-C).", "search for the lowest product with the learned potential PET-MAD and D3(BJ), 3 runs (86 to 89 atoms): 113 to 246 s each on 16 vCPUs (AMD EPYC, Intel Xeon).", "r²SCAN+rVV10 relaxation of a molecule in the DFT code, with the learned potential PET-MAD choosing the steps, 5 runs (1 to 5 atoms): 16 to 26 s each on 8 vCPUs (AMD EPYC, AMD EPYC 9755, Intel Xeon).", "r²SCAN+rVV10 single point of a molecule in the DFT code, with a search for lower electronic states, 5 runs (1 to 5 atoms): 15 to 44 s each on 8 vCPUs (AMD EPYC, AMD EPYC 9755, Intel Xeon).", "relaxations with the learned potential PET-MAD and D3(BJ) (88 atoms): 264 s on 8 vCPUs (AMD EPYC).", "search for the step's paths with the learned potential PET-MAD and D3(BJ) (89 atoms): 711 s on 16 vCPUs (Intel Xeon).", "starts for a second search with the learned potential PET-MAD and D3(BJ) (89 atoms): 250 s on 8 vCPUs (AMD EPYC).", "searches for saddles and their ends with a learned potential, and not DFT (89 atoms): 47 s on one shared H100.", "single points on a second search's paths with the learned potential PET-MAD and D3(BJ) (89 atoms): 74 s on 4 vCPUs (AMD EPYC).", "r²SCAN+rVV10 search for saddles and their ends in the DFT code, with the learned potential PET-MAD choosing the steps, 2 runs (89 atoms): 3,337 to 21,957 s each on 16 vCPUs (AMD EPYC 9755, Intel Xeon).", "first guesses at the step's saddles with the learned potential PET-MAD and D3(BJ) (89 atoms): 309 s on 16 vCPUs (AMD EPYC).", "relaxations with a learned potential, and not DFT (84 atoms): 7 s on one shared H100.", "checks of the proposed structures with the learned potential PET-MAD and D3(BJ) (89 atoms): 54 s on 8 vCPUs (AMD EPYC).", "rev-vdW-DF2 single point of a molecule in the DFT code, with a search for lower electronic states, 2 runs (1 to 5 atoms): 17 to 19 s each on 8 vCPUs (AMD EPYC, Intel Xeon).", "RPBE single point of a molecule in the DFT code, with a search for lower electronic states, 2 runs (1 to 5 atoms): 8 to 11 s each on 8 vCPUs (AMD EPYC).", "HSE06-D3(BJ) single point of a molecule in the DFT code, with a search for lower electronic states, 2 runs (1 to 5 atoms): 10 to 15 s each on 8 vCPUs (AMD EPYC).", "rev-vdW-DF2 single point, with a search for lower electronic states (88 atoms): 309 s on 16 vCPUs (Intel Xeon).", "RPBE single point, with a search for lower electronic states (88 atoms): 140 s on 16 vCPUs (AMD EPYC).", "HSE06-D3(BJ) single point, with a search for lower electronic states (88 atoms): 27 s on one H100.", "rev-vdW-DF2 single points on 4 structures in the DFT code, with a search for lower electronic states (89 atoms): 1,109 s on 16 vCPUs (Intel Xeon).", "RPBE single points on 4 structures in the DFT code, with a search for lower electronic states (89 atoms): 622 s on 16 vCPUs (Intel Xeon).", "HSE06-D3(BJ) single points on 4 structures in the DFT code, with a search for lower electronic states (89 atoms): 111 s on one H100.", "r²SCAN+rVV10 force constants by finite differences in the DFT code, 7 runs (84 to 89 atoms): 1,097 to 4,118 s each on 16 vCPUs (AMD EPYC, AMD EPYC 9755, Intel Xeon, Intel Xeon 6975P-C).", "r²SCAN+rVV10 force constants by finite differences in the DFT code, 2 runs (1 to 5 atoms): 24 to 125 s each on 8 vCPUs (AMD EPYC, Intel Xeon).", "search for open lines to the bond with the learned potential PET-MAD and D3(BJ) (89 atoms): 537 s on 16 vCPUs (Intel Xeon).", "r²SCAN+rVV10 search for a direct attack in the DFT code, with the learned potential PET-MAD choosing the steps, 5 runs (89 atoms): 3,312 to 10,624 s each on 16 vCPUs (AMD EPYC).", "rev-vdW-DF2 single points on 2 structures in the DFT code, with a search for lower electronic states (89 atoms): 519 s on 16 vCPUs (AMD EPYC 9755).", "RPBE single points on 2 structures in the DFT code, with a search for lower electronic states (89 atoms): 530 s on 16 vCPUs (Intel Xeon Platinum 8488C).", "HSE06-D3(BJ) single points on 2 structures in the DFT code, with a search for lower electronic states (89 atoms): 58 s on one H100.", "single points of a molecule or a capped cluster in HSE06-D3(BJ), ωB97M-V, r²SCAN+rVV10, in a triple-zeta basis, in the DFT code, 5 runs (1 to 23 atoms): 3 to 80 s each on 8 vCPUs (AMD EPYC, AMD EPYC 9755)."]}